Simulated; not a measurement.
{"formula": "URh2Ge2", "space_group": "I4/mmm", "property": "plasma frequency and Fermi velocity", "method": {"name": "r²SCAN", "program": "The DFT code and BoltzTraP2 26.3.1", "known_error": "In our tests on 28 metals, its plasma frequencies missed the measured ones by 13% in the median and were mostly too high, most of all in the magnets Fe and FeSn, at 1.7 and 2.6 times the measured."}, "notes": ["BoltzTraP2 interpolated the bands from 558 irreducible k-points. The sums over the Fermi surface are at 300 K, without spin–orbit coupling, averaged over magnetic domains. The plasma frequency is Drude's, unscreened. All electrons are taken to have one mean free path λ, which isn't calculated. Correlations that make electrons heavier are left out.", "In reality an actinide's 5f bands are much changed by spin–orbit coupling and by correlation, which are left out, so these figures are only a rough guide wherever those bands reach the Fermi level.", "These are the figures of the magnetic order that is given, and can change much with that order.", "The remaining notes are on the crystal's structure and ground state.", "A partly filled 5f shell has several states in r²SCAN, and a calculation can end in one that is up to 0.1 eV per atom above the lowest, with another gap and another ranking of the magnetic orders. In our tests, r²SCAN's volumes for metals with moments on uranium ran from 4% too small to 7% too large.", "DFT can miss strong correlation in the 5f bands of uranium, so the real states at the Fermi level may be quite different.", "r²SCAN can give a metal moments that are too large, or that the real one lacks, and can choose the wrong order."], "caution": "The crystal's structure or ground state is in some doubt; see the notes after the results.", "values": {"plasma_frequency_eV": 2.82, "rms_fermi_velocity_1e5_m_per_s": 2.7, "resistivity_times_mean_free_path_1e-16_ohm_m2": 18.8, "lowest_plasma_frequency_eV": 2.61, "highest_plasma_frequency_eV": 3.18, "resistivity_times_mean_free_path_along_best_axis_1e-16_ohm_m2": 16.5, "resistivity_times_mean_free_path_along_worst_axis_1e-16_ohm_m2": 20.2}, "structure": {"cell": {"a": 4.153, "c": 10.256}, "sites": [["U", "2a", 0, 0, 0], ["Rh", "4d", 0, 0.5, 0.25], ["Ge", "4e", 0, 0, 0.3785]], "relaxed_in": "r²SCAN", "starting_structure": "a calculated one from the Materials Project"}, "ground_state": {"method": "r²SCAN", "program": "dft", "energy_above_hull_meV_per_atom": 0, "magnetic_order": "antiferromagnetic"}, "notes_on_the_results": {"notes": ["The plasma frequency is 2.61 eV in the ab plane and 3.18 along c, with a root mean square of 2.82. On their own k-mesh, these sums have 0.74 states per eV and atom at the Fermi level.", "The resistivity times λ is 20.2 × 10⁻¹⁶ Ω m² in the ab plane and 16.5 along c, with a harmonic mean of 18.8.", "The remaining notes are on the crystal's structure and ground state.", "The ground state's moments on uranium are the spins alone, without the orbital moments that spin–orbit coupling brings. The real moments on uranium, and their order, may be quite different, and in many such metals they vanish."]}, "run_times": {"this_property": ["r²SCAN single point with band energies, 5 runs (10 atoms, 560 k-points, spin-polarised): from 63 s (bands at 84 k-points) to 1.8 min (bands at 558 k-points) on 16 vCPUs (AMD EPYC), summing to 7.0 min.", "BoltzTraP2, band interpolation and Boltzmann transport, 3 runs (10 atoms, 16 bands): from 5 s (84 irreducible k-points) to 7 s (558 irreducible k-points) on 4 vCPUs, summing to 17 s.", "Together these used 1.9 vCPU-hours."]}}